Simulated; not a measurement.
{"formula": "Co4SnS8", "space_group": "F-43m", "property": "band gap under pressure", "method": {"name": "r²SCAN, from cells of slightly less and more volume with the shape and atoms relaxed, at 0 K", "program": "dft", "known_error": "In our tests of r²SCAN on nine mostly stiff crystals without moments, the gap's dE/d ln V was on average 1.0 eV from the measured one and its dE/dP 7 meV per GPa, though a soft crystal's error per GPa can be many times that."}, "notes": ["The slopes leave out spin–orbit coupling, which can change them."], "caution": "Some of these results are doubtful; see the notes after them.", "structure": {"cell": {"a": 9.742}, "sites": [["Co", "16e", 0.3808, 0.3808, 0.3808], ["Sn", "4a", 0, 0, 0], ["S", "16e", 0.1429, 0.1429, 0.1429], ["S", "16e", 0.6075, 0.6075, 0.6075]], "relaxed_in": "r²SCAN", "starting_structure": "a calculated one from the Alexandria database"}, "values": {"gap_slope_with_pressure_meV_per_GPa": 1.4, "gap_slope_with_log_volume_eV": -0.12, "least_direct_gap_slope_with_log_volume_eV": -1.18, "hydrostatic_bulk_modulus_GPa": 82.0}, "ground_state": {"method": "r²SCAN", "program": "dft", "energy_above_hull_meV_per_atom": 48, "band_gap_eV": 0.8, "band_gap_with_spin_orbit_eV": 0.79, "magnetic_order": "none"}, "notes_on_the_results": {"notes": ["With 2% less and more volume (steps of 0.02 in ln V), and the shape and atoms relaxed, the pressure changes by +1.71 and −1.57 GPa, which is a bulk modulus of 82.0 GPa.", "The r²SCAN gap changes by +1 meV when squeezed and by −3 meV when stretched, so dE/d ln V is −0.12 eV and dE/dP is 1.4 meV per GPa. The two sides differ, so that slope is rough.", "The least direct gap changes by +23 meV when squeezed and by −24 meV when stretched, so its dE/d ln V is −1.18 eV and its dE/dP is 14.4 meV per GPa.", "A slope of under 1 eV in the volume is within the method's error, so even its sign is unsure.", "The remaining notes are on the crystal's structure and ground state.", "At its size, the gap in r²SCAN is typically 20 to 40% too narrow, by our tests, and can be under half the real one."]}, "run_times": {"this_property": ["r²SCAN relaxation in a fixed cell, 3 runs (13 atoms, 6×6×6 k-mesh): from 6 s (1 step) to 15 s (5 steps) on 16 vCPUs (AMD EPYC), summing to 33 s.", "r²SCAN single point with band energies, 3 runs (13 atoms, 5×5×5 k-mesh, bands at 24 k-points): 19 to 20 s each on 4 vCPUs (AMD EPYC), summing to 58 s.", "Together these used 13 vCPU-minutes."]}}